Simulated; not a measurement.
{"formula": "PaO(PO4)", "space_group": "C2/c", "property": "Bader charges", "method": {"name": "r²SCAN, with Bader's analysis of the density", "program": "our DFT code", "known_error": "In our tests on over 100 crystals, our DFT code's and VASP's mean charges of an element differed by 0.01 e in the median, and by about 0.3 e at most, in perchlorates, where our DFT code's match a calculation with all the electrons."}, "notes": ["Sites are numbered by element in the order of the structure's list, and are given only where an element's atoms differ by 0.05 e or more.", "A Bader charge is not an oxidation state: in a salt it's usually smaller, and in an alloy it also counts how the atoms share the space.", "Our own script averages the atoms' charges, and gives any maximum of the density on a bond between two like atoms of a non-metal or metalloid to those atoms.", "The values leave out spin–orbit coupling.", "The remaining notes are on the crystal's structure and ground state.", "Few compounds of Pa have been made, so a missing competing phase is likelier than usual.", "Where empty 5f levels set the gap, that in r²SCAN can be far narrower than a hybrid functional's, and we haven't tested it against measurement.", "With spin–orbit coupling a gap in r²SCAN is usually too narrow, so it needn't be nearer the real one than the gap without."], "caution": "The crystal's structure or ground state is in some doubt; see the notes after the results.", "values": {"mean_charges_e": {"Pa": 3.13, "P": 3.9, "O": -1.41}, "charges_of_unlike_sites_e": {"O1": -1.13, "O2": -1.48, "O3": -1.47}, "mean_basin_volumes_Å3": {"Pa": 16.2, "P": 2.8, "O": 18.2}}, "structure": {"cell": {"a": 8.031, "b": 7.887, "c": 8.065, "beta": 120.11}, "sites": [["Pa", "4a", 0, 0, 0], ["P", "4e", 0, 0.3775, 0.25], ["O", "4e", 0, 0.9309, 0.25], ["O", "8f", 0.0013, 0.2642, 0.0946], ["O", "8f", 0.1806, 0.4886, 0.3413]], "relaxed_in": "r²SCAN", "starting_structure": "a calculated one from the Alexandria database"}, "ground_state": {"method": "r²SCAN", "program": "our DFT code", "energy_above_hull_meV_per_atom": 0, "magnetic_order": "none"}, "notes_on_the_results": {"notes": ["The remaining notes are on the crystal's structure and ground state.", "Only estimates put some other structures of this formula higher, so one may still be lower. They rest partly on a stored DFT result in our DFT code's r²SCAN+rVV10, shifted by a fit to the scale of our DFT code's r²SCAN, and partly on a structure that a learned potential relaxed, and DFT didn't."]}, "run_times": {"this_property": ["Our DFT code, r²SCAN single point with Bader charges (14 atoms, 175 k-points): 33 s on 4 vCPUs (AMD EPYC)."]}}